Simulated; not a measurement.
{"formula": "Ba3Pd6In5", "space_group": "Immm", "property": "electric field gradients and quadrupole couplings", "method": {"name": "r²SCAN", "program": "our DFT code", "known_error": "In our tests on 74 crystals, 83 quadrupole couplings of various elements lay typically 10% from the measured ones, and within 25% four times in five, though small ones can be far off."}, "notes": ["The gradients are for atoms at rest. Vzz is the tensor's principal value of largest size. A coupling is the size of eQVzz/h, for the isotope's tabulated quadrupole moment Q (Stone, IAEA, INDC(NDS)-0833, 2021). A site's number counts its element's sites in the structure's order.", "Spin–orbit coupling is left out, which can move the gradients at and beside In. In our tests it moved some heavy elements' by next to nothing, and Bi's in Bi₂Se₃ by over half."], "caution": "Some of these results are doubtful; see the notes after them.", "values": {"sites": {"Ba1": {"Vzz_1e21_V_per_m2": -10.0, "asymmetry": 0.11, "isotope": "137Ba", "quadrupole_coupling_size_MHz": 57.3, "highest_NQR_line_MHz": 28.7}, "Ba2": {"Vzz_1e21_V_per_m2": 3.33, "asymmetry": 0.41, "isotope": "137Ba", "quadrupole_coupling_size_MHz": 19.0, "highest_NQR_line_MHz": 9.77}, "Pd1": {"Vzz_1e21_V_per_m2": 6.98, "asymmetry": 0.93, "isotope": "105Pd", "quadrupole_coupling_size_MHz": 111, "highest_NQR_line_MHz": 29.8}, "Pd2": {"Vzz_1e21_V_per_m2": 9.42, "asymmetry": 0.27, "isotope": "105Pd", "quadrupole_coupling_size_MHz": 150, "highest_NQR_line_MHz": 44.5}, "In1": {"Vzz_1e21_V_per_m2": -13.0, "asymmetry": 0.21, "Vzz_axis": "along b", "isotope": "115In", "quadrupole_coupling_size_MHz": 243, "highest_NQR_line_MHz": 40.4}, "In2": {"Vzz_1e21_V_per_m2": 9.02, "asymmetry": 0.16, "Vzz_axis": "at 80° to its shortest bond (to Pd)", "isotope": "115In", "quadrupole_coupling_size_MHz": 168, "highest_NQR_line_MHz": 28.0}}}, "structure": {"cell": {"a": 4.721, "b": 10.435, "c": 13.64}, "sites": [["Ba", "2a", 0, 0, 0], ["Ba", "4i", 0, 0, 0.3082], ["Pd", "4h", 0, 0.1857, 0.5], ["Pd", "8l", 0, 0.2814, 0.1135], ["In", "2d", 0.5, 0, 0.5], ["In", "8l", 0, 0.3263, 0.3247]], "relaxed_in": "r²SCAN", "starting_structure": "a calculated one from the Alexandria database"}, "ground_state": {"method": "r²SCAN", "program": "our DFT code", "energy_above_hull_meV_per_atom": 49, "magnetic_order": "none"}, "notes_on_the_results": {"notes": ["By Löwdin's projections, In1's p orbital along the axis of Vzz holds 0.81 electrons, and the two across it 0.61 each on average; In2's p orbital along the axis of Vzz holds 0.62 electrons, and the two across it 0.68 each on average. These counts move charge from anions to cations, so they compare only between sites with like neighbours, and to about 0.03 electron. In our tests an imbalance of under 0.2 electron followed the gradient poorly.", "The gradient at Pd1 and Pd2 is what is left of large parts that cancel. In our repeats of gradients over 0.3 × 10²¹ V/m² that passed our other checks, our DFT code's and VASP's sizes differed by over a quarter at 3 of 36 sites of Pd and 12 of 55 of Pt.", "At Ba1, Ba2, Pd1 and Pd2, a coarser mesh of k-points may change the gradient by up to a quarter, or by 0.04 × 10²¹ V/m² where it is small.", "Where the asymmetry is near 1, Vzz's sign and axis say little."]}, "run_times": {"this_property": ["Our DFT code, r²SCAN single point with electric field gradients, 2 runs (14 atoms): 16 s (288 k-points) and 22 s (576 k-points) on 16 vCPUs (AMD EPYC).", "Our DFT code, r²SCAN single point (14 atoms, 288 k-points): 20 s on 16 vCPUs (AMD EPYC).", "Together these used 15 vCPU-minutes."]}}